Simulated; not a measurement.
{"formula": "SrSnO3", "space_group": "Imma", "property": "core-level shift in X-ray photoemission", "of": {"line": "O 1s", "reference": "IrO₂, in space group 136"}, "method": {"name": "r²SCAN without spin–orbit coupling, with a core electron taken out of one atom in a supercell of 80 atoms, and the valence electrons relaxed (ΔSCF). Our own script subtracts the reference crystal's result", "program": "VASP 6.6.1, with our DFT code and pydefect 0.10.1 for a charged supercell's images", "known_error": "In our tests on 16 lines of oxides with a gap, 11 shifts were 0.4 to 1.5 eV above the measured ones, by 1.1 on average, and the others, which were Ti's and those of the narrow-gap Bi₂O₂Se, were up to 0.8 below them."}, "notes": ["The hole leaves the supercell charged. The screening part includes a correction of +0.51 eV for its periodic images, with the electrons' permittivity of 3.9 to 4.0 that our DFT code gives in r²SCAN.", "Counted from the valence band's top, as the known error's measurements of such crystals are too, a shift tells as much of that top as of the atom's charge. Counted from the Fermi level, as most spectra are, the line would lie higher by up to that top's real distance from the conduction band. The top is r²SCAN's, whose error differs between kinds of state, so a small shift between two crystals with unlike tops may be the functional's.", "The sites of O are numbered as the structure lists them, and a value without a site is the mean over its atoms.", "A positive shift is a higher binding energy than the reference's. The initial-state part is from the level's depth in the ground state, and the screening part is positive where the hole is screened less well than in the reference. Satellites, vibrations and surfaces are left out.", "The level's depth is from the crystal's own cell, and the screening part from two runs of the supercell with the same settings, with the hole and without. There the hole's atom is a species of its own, and the others may have softer PAW files.", "The reference was calculated at its measured structure.", "The remaining notes are on the crystal's structure and ground state.", "The gap in r²SCAN is typically 20 to 30% too narrow, by our tests."], "values": {"binding_energy_from_the_valence_band_top_eV": 527.95, "binding_energy_shift_eV": -2.05, "initial_state_part_eV": -3.72, "screening_part_eV": 1.67, "binding_energy_from_the_valence_band_top_by_site_eV": {"O1": 527.92, "O2": 527.97}, "binding_energy_shift_by_site_eV": {"O1": -2.08, "O2": -2.03}, "initial_state_part_by_site_eV": {"O1": -3.73, "O2": -3.71}, "screening_part_by_site_eV": {"O1": 1.65, "O2": 1.67}, "counted_from": "the valence band's top", "reference_counted_from": "the Fermi level"}, "structure": {"cell": {"a": 5.717, "b": 8.051, "c": 5.763}, "sites": [["Sr", "4e", 0, 0.25, 0.4927], ["Sn", "4a", 0, 0, 0], ["O", "4e", 0, 0.25, 0.9268], ["O", "8g", 0.25, 0.0402, 0.25]], "relaxed_in": "r²SCAN", "starting_structure": "a calculated one from the Materials Project"}, "ground_state": {"method": "r²SCAN", "program": "our DFT code", "energy_above_hull_meV_per_atom": 0, "magnetic_order": "none"}, "run_times": {"this_property": ["Our DFT code, r²SCAN DFPT permittivity and Born charges with their ground state (10 atoms, 5×5×5 k-mesh, 5×5×5 k-mesh for the density and further k-points of its own for the field's response): 13 s on 16 vCPUs (AMD EPYC).", "pydefect, image-charge correction: 2 s on 4 vCPUs (Intel Xeon).", "Its runs, timed or not, include those on its reference."]}}